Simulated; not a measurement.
{"formula": "CaRu2O6", "space_group": "P-31m", "property": "surface energy and band edges", "of": {"face": "(1 0 -1 1)", "termination": "half a plane of Ca, with O at 0.28 Å beneath it as cut"}, "method": {"name": "r²SCAN on a slab, with HSE06 for the band edges that are marked so", "program": "dft", "known_error": "Magnets with a gap are untested, and on ten faces of other crystals ionisation energies were on average 0.8 eV too low in r²SCAN and 0.4 eV off in HSE06, and up to 1.7 and 1.1 too low."}, "notes": ["The slab was started in the crystal's magnetic order, and no other was tried at the face.", "The band edges are the crystal's own, and leave out the face's states in the gap.", "The moments are sizes, for each element's outermost atoms, however deep those lie. Each is within a sphere whose radius is about 0.4 of its atom's shortest bond, so a change in that bond at the face changes the value by that alone.", "The cut leaves half of one plane on each side, and a face that ends in a whole plane can have very different values.", "The cut breaks 11.6 Ru–O (1.94 Å) and 8.7 Ca–O (2.38 Å) bonds per nm², for the two new faces together.", "The slab's atoms weren't shaken in DFT, so any distortion that orders the orbitals at the face may have been missed. In our tests with a U on six faces whose ions have a choice of orbitals, shaking lowered two surface energies, by 12 and 23%.", "The slab is bare and stoichiometric. A learned potential (PET-OMat) chose its cut and starting positions, from which r²SCAN relaxed it, with its middle held. A reconstruction may have been missed.", "The remaining notes are on the crystal's structure and ground state.", "r²SCAN can choose the wrong magnetic order, or give one to a crystal that really has none."], "caution": "Some of these results are doubtful; see the notes after them.", "structure": {"cell": {"a": 5.176, "c": 4.906}, "sites": [["Ca", "1a", 0, 0, 0], ["Ru", "2d", "1/3", "2/3", 0.5], ["O", "6k", 0.3713, 0, 0.287]], "relaxed_in": "r²SCAN", "starting_structure": "a calculated one from the Alexandria database", "slab": {"atoms": 108, "thickness_A": 19.9, "surface_cell": {"a": 5.18, "b": 13.29, "gamma": 90.0}}}, "values": {"surface_energy_J_per_m2": 1.17, "ionisation_energy_eV": 6.34, "electron_affinity_eV": 5.25, "ionisation_energy_hse06_eV": 7.16, "electron_affinity_hse06_eV": 4.8, "gap_at_face_eV": 0.37, "filled_surface_states_above_valence_top_eV": 0.62, "empty_surface_states_below_conduction_bottom_eV": 0.1, "tensile_surface_stress_averaged_over_directions_N_per_m": 0.5, "outer_atoms_move_out_from_slab_middle_A": {"Ca": -0.84}, "moment_within_spheres_of_topmost_atoms_μB": {"Ru": 0.23}, "their_moment_within_spheres_in_the_crystal_μB": {"Ru": 1.43}}, "ground_state": {"method": "r²SCAN", "program": "dft", "energy_above_hull_meV_per_atom": 0, "magnetic_order": "antiferromagnetic"}, "notes_on_the_results": {"notes": ["Relaxing moves Ca atoms by up to 1.9 Å, so the values are of a face that has rearranged, and may no longer end as it was cut.", "The surface stress isn't converged with thickness: a thinner slab gives 0.9 N/m.", "Another cut of this face gives 0.93 J/m².", "The remaining notes are on the crystal's structure and ground state.", "Without a U, the gap in r²SCAN of a compound with moments on an open d shell can be several times too narrow.", "The ground state leaves out spin–orbit coupling, which is strong on Ru, and can change or remove the moments, and with them the order and any gap."]}, "run_times": {"this_property": ["The learned potential PET-OMat, first guess at the structure, which DFT may not use (18 atoms): 7 s on 4 vCPUs (AMD EPYC).", "The learned potential PET-OMat, screening and relaxations of candidate slabs, 4 runs: from 2.4 min (at most 96 atoms, 1 face) to 7.8 min (at most 200 atoms, 4 faces) on 16 vCPUs (AMD EPYC), summing to 20 min.", "r²SCAN single point, 14 runs (spin-polarised, cell with vacuum): from 46 s (72 atoms, 8 k-points) to 10 min (54 atoms, 121 k-points) on 16 vCPUs (AMD EPYC), summing to 38 min.", "r²SCAN single point, 5 runs (spin-polarised): from 8 s (18 atoms, 48 k-points) to 63 s (36 atoms, 96 k-points) on 4 vCPUs (AMD EPYC), summing to 2.9 min.", "r²SCAN relaxation in a fixed cell, 8 runs (spin-polarised, cell with vacuum): from 69 s (54 atoms, 8 k-points, 6 steps) to 8.0 min (108 atoms, 10 k-points, 9 steps) on 16 vCPUs (AMD EPYC), summing to 25 min.", "r²SCAN single point with band energies, 4 runs (spin-polarised, cell with vacuum): from 4.9 min to 10 min (both of those: 108 atoms, 18 k-points, bands at 22 k-points) on 16 vCPUs (AMD EPYC), summing to 28 min.", "r²SCAN single point with band energies (18 atoms, 48 k-points, bands at 1 k-point, spin-polarised): 8 s on 4 vCPUs (AMD EPYC).", "HSE06 single point with band energies (18 atoms, 48 k-points, bands at 2 k-points, spin-polarised): 32 s on 16 vCPUs (AMD EPYC).", "HSE06 single point, 3 runs (72 atoms, 8 k-points, spin-polarised, cell with vacuum): 68 min to 2.0 h each on 32 vCPUs (AMD EPYC), summing to 4.8 h.", "HSE06 single point, unfinished (54 atoms, 8 k-points, spin-polarised, cell with vacuum): 5.0 h on 16 vCPUs (AMD EPYC).", "Together these used 263 vCPU-hours.", "These runs were for 5 cuts of its faces together."]}}